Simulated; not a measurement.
{"formula": "GaAl3N4", "space_group": "Pm", "property": "dielectric response", "method": {"name": "r²SCAN perturbation theory, at 0 K", "program": "dft", "known_error": "In our tests against measurements, in r²SCAN, electronic permittivities of main-group and closed-shell compounds were typically 4% too high (65 crystals), and static ones under 20 were 4% off (85, mostly measured at room temperature)."}, "notes": ["The indices and the reflectance, at normal incidence, hold well below the gap and above the vibrations, and the polarisability is by Clausius and Mossotti's relation. A single permittivity is a mean over directions, and the single index and the reflectance follow from the mean electronic permittivity. The principal indices are listed lowest first, and the birefringence is their spread.", "Tensors have x along a and y in the plane of a and b, and a Born tensor is that of the atom at its site's listed position, with a row for each direction of the field. An element's sites are numbered in the structure's order.", "The listed frequencies are harmonic, at Γ and transverse, with each degenerate set given once. Stability away from Γ wasn't calculated.", "The static permittivity is for a cell that keeps its shape, so it leaves out any part from a piezoelectric strain.", "The remaining notes are on the crystal's structure and ground state.", "The gap in r²SCAN is typically 20 to 30% too narrow, by our tests."], "values": {"static_permittivity": 8.55, "electronic_permittivity": 4.47, "ionic_permittivity": 4.08, "refractive_index": 2.11, "principal_refractive_indices": [2.102, 2.102, 2.14], "birefringence": 0.039, "reflectance_below_the_gap": 0.128, "electronic_polarisability_Å3_per_formula_unit": 10.9, "static_permittivity_tensor": [[9.37, 0, 0], [0, 8.13, 0], [0, 0, 8.16]], "electronic_permittivity_tensor": [[4.58, 0, 0], [0, 4.42, 0], [0, 0, 4.42]], "born_charges_e": [{"site": "Ga", "mean": 2.6, "tensor": [[2.68, 0, -0.01], [0, 2.62, 0], [-0.02, 0, 2.51]]}, {"site": "Al1", "mean": 2.59, "tensor": [[2.74, 0, 0.16], [0, 2.54, 0], [-0.1, 0, 2.5]]}, {"site": "Al2", "mean": 2.61, "tensor": [[2.77, 0, -0.16], [0, 2.51, 0], [0.1, 0, 2.55]]}, {"site": "Al3", "mean": 2.58, "tensor": [[2.58, 0, 0.02], [0, 2.51, 0], [0.02, 0, 2.65]]}, {"site": "N1", "mean": -2.56, "tensor": [[-2.72, 0, 0.02], [0, -2.49, 0], [0, 0, -2.47]]}, {"site": "N2", "mean": -2.6, "tensor": [[-2.68, 0, 0], [0, -2.49, 0], [0.04, 0, -2.62]]}, {"site": "N3", "mean": -2.58, "tensor": [[-2.68, 0, -0.02], [0, -2.52, 0], [0, 0, -2.54]]}, {"site": "N4", "mean": -2.65, "tensor": [[-2.68, 0, 0], [0, -2.68, 0], [-0.04, 0, -2.58]]}], "infrared_active_frequencies_cm-1": [181, 208, 235, 254, 324, 366, 428, 504, 526, 592, 605, 614, 644, 651, 659, 663, 680, 685, 726, 730, 749], "permittivity_that_each_adds": [0.01, 0.01, 0.0, 0.04, 0.01, 0.03, 0.05, 0.05, 0.04, 0.32, 1.13, 0.34, 0.2, 0.45, 0.78, 0.06, 0.4, 0.15, 0.01, 0.01, 0.02], "other_optical_frequencies_cm-1": [], "highest_polar_longitudinal_frequency_cm-1": 884}, "structure": {"cell": {"a": 5.038, "b": 3.125, "c": 5.41, "beta": 90.04}, "sites": [["Ga", "1a", 0, 0, 0], ["Al", "1a", 0.4985, 0, 0.3346], ["Al", "1b", 0.4988, 0.5, 0.8313], ["Al", "1b", 0.9993, 0.5, 0.4989], ["N", "1a", 0.3889, 0, 0.9999], ["N", "1a", 0.8762, 0, 0.3403], ["N", "1b", 0.3769, 0.5, 0.4991], ["N", "1b", 0.8742, 0.5, 0.8255]], "relaxed_in": "r²SCAN", "starting_structure": "a calculated one from the Materials Project"}, "ground_state": {"method": "r²SCAN", "program": "dft", "energy_above_hull_meV_per_atom": 4, "magnetic_order": "none"}, "notes_on_the_results": {"notes": ["Of the 4.08 that the ions add to the mean permittivity, 1.13 comes from the vibration at 605 cm⁻¹ (kinetic energy 62% N and 37% Al), 0.78 from that at 659 cm⁻¹ (69% N and 31% Al) and 0.45 from that at 651 cm⁻¹ (73% N and 27% Al). The lowest vibration that adds 0.1 or more is at 592 cm⁻¹ (87% N), and adds 0.32. The polar vibrations' mean frequency, weighted by what each adds and taken over inverse squares, is 626 cm⁻¹. That leaves out those under 428 cm⁻¹, which together add only 0.10.", "The lowest optical vibration's kinetic energy is 50% Ga, 31% Al and 19% N, and the highest one's 92% N."]}, "run_times": {"this_property": ["r²SCAN DFPT Γ-point phonons, permittivity and Born charges with their ground state (8 atoms, 108 k-points, 192-point k-mesh for the field's response in a reduced basis): 58 s on 16 vCPUs (AMD EPYC)."]}}